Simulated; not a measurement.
{"material": "amorphous Nb₀.₉Ta₀.₁O₂.₅ on GaN", "family": "amorphous insulators on GaN and silicon carbide", "design": {"channel": "GaN", "host": "Nb", "guest": "Ta", "share": 0.1, "nitrogen": 0}, "what": "one periodic stack of amorphous Nb₀.₉Ta₀.₁O₂.₅ and GaN(0001), with two interfaces", "formula": "Ga120Nb27Ta3H18N120O84", "method": "Quenched from the melt with the learned potential PET-MAD, and partly relaxed in r²SCAN with the channel's inner planes held. The barriers use this stack's line-up, HSE06 edges for the channel, and dielectric-dependent PBE0 edges for the vibrating glass. The channel is two mirrored halves, whose backs are capped with hydrogen and face each other across a gap.", "check_against_measurements": {"summary": "Barriers for holes were compared with 18 photoemission values from three groups, mostly of simple oxides on GaN. A change of insulator within one group's values was 0.63 eV off, against 1.03 eV for predicting no change, but among the metal oxides alone it was hardly better than predicting no change. Barriers for electrons failed the same check (1.6 eV off, no better than no change), and oxynitrides, the interface's own dipole and the other properties are unchecked.", "properties": {"barrier for holes": {"bar": "missed, with an error in a change of 0.63 eV, where 0.5 was allowed and predicting no change gives 1.03", "least_change_taken_as_resolved": "0.65 eV"}}, "failed": {"barrier for electrons": "an error in a change of 1.63 eV, against a bar of 0.50 and 1.60 for predicting no change"}}, "known_limit": "Against 12 measured cases on GaN and SiC, ten of this method's conduction edges were within about 0.8 eV, as often high as low. MgO's was about 3 eV too low, and that of an oxide of Al and Ti 1.5 eV too high. So a change in the barrier for electrons between insulators was no better than predicting none.", "caveats": ["By our own rule, a cell is partly crystallised if its cations' strongest Bragg peak is over half a perfect crystal's. Glassy ones have 0.15 to 0.4 of it, and some lie between.", "The hybrid's gaps of these glasses can miss those of real films by about 2 eV either way. Silica's is 9.9 eV against a measured 8.9 (Afanas'ev and Stesmans, 2000), and MgO's barriers on GaN are 2.3 eV for holes and 0.1 for electrons, against a measured 1.2 and 2.8 (Supardan and colleagues, 2019)."], "quench_ps": 13.8, "partly_crystallised": false, "strongest_bragg_peak_of_the_cations": 0.257, "barriers_ev": {"electrons": 0.282, "holes": 1.906}, "r2scan_gap_at_one_k_point_ev": 1.571, "largest_force_left_ev_angstrom": 0.258, "structure_from_learned_potential": {"lattice_angstrom": [[9.567, 5.524, 0.0], [-9.567, 5.524, 0.0], [0.0, 0.0, 49.524]], "sites_fractional": [["Ga", 0.997, 0.5056, 0.5662], ["Ga", 0.1674, 0.8373, 0.5643], ["Ga", 0.9969, 0.0011, 0.5671], ["Ga", 0.1649, 0.3359, 0.5654], ["Ga", 0.3285, 0.6686, 0.5655], ["Ga", 0.3332, 0.1711, 0.566], ["Ga", 0.4965, 0.5037, 0.5661], ["Ga", 0.6628, 0.8404, 0.5658], ["Ga", 0.4958, 0.0051, 0.567], ["Ga", 0.6645, 0.3338, 0.5648], ["Ga", 0.8219, 0.6608, 0.5671], ["Ga", 0.8291, 0.1701, 0.5645], ["N", 0.1633, 0.6678, 0.5523], ["N", 0.3321, 0.0054, 0.5527], ["N", 0.164, 0.1675, 0.554], ["N", 0.3311, 0.5032, 0.5528], ["N", 0.4937, 0.8367, 0.5537], ["N", 0.4989, 0.3394, 0.5532], ["N", 0.6622, 0.6728, 0.5537], ["N", 0.8331, 0.0034, 0.5532], ["N", 0.6617, 0.1666, 0.5519], ["N", 0.8304, 0.5008, 0.5531], ["N", 0.9933, 0.8301, 0.5551], ["N", 0.9983, 0.3383, 0.554], ["Ga", 0.1664, 0.6664, 0.5135], ["Ga", 0.3342, 0.0011, 0.5138], ["Ga", 0.1665, 0.1665, 0.5143], ["Ga", 0.3336, 0.5007, 0.5138], ["Ga", 0.499, 0.834, 0.5142], ["Ga", 0.4999, 0.3342, 0.514], ["Ga", 0.666, 0.6675, 0.5142], ["Ga", 0.8335, 0.0002, 0.514], ["Ga", 0.6655, 0.1662, 0.5135], ["Ga", 0.8331, 0.5001, 0.5139], ["Ga", 0.9985, 0.8325, 0.5146], ["Ga", 0.9999, 0.3344, 0.5141], ["N", 0.0, 0.5, 0.5012], ["N", 0.1667, 0.8333, 0.5012], ["N", 0.0, 0.0, 0.5012], ["N", 0.1667, 0.3333, 0.5012], ["N", 0.3333, 0.6667, 0.5012], ["N", 0.3333, 0.1667, 0.5012], ["N", 0.5, 0.5, 0.5012], ["N", 0.6667, 0.8333, 0.5012], ["N", 0.5, 0.0, 0.5012], ["N", 0.6667, 0.3333, 0.5012], ["N", 0.8333, 0.6667, 0.5012], ["N", 0.8333, 0.1667, 0.5012], ["Ga", 0.0, 0.5, 0.4617], ["Ga", 0.1667, 0.8333, 0.4617], ["Ga", 0.0, 0.0, 0.4617], ["Ga", 0.1667, 0.3333, 0.4617], ["Ga", 0.3333, 0.6667, 0.4617], ["Ga", 0.3333, 0.1667, 0.4617], ["Ga", 0.5, 0.5, 0.4617], ["Ga", 0.6667, 0.8333, 0.4617], ["Ga", 0.5, 0.0, 0.4617], ["Ga", 0.6667, 0.3333, 0.4617], ["Ga", 0.8333, 0.6667, 0.4617], ["Ga", 0.8333, 0.1667, 0.4617], ["N", 0.1667, 0.6667, 0.4487], ["N", 0.3333, 1.0, 0.4487], ["N", 0.1667, 0.1667, 0.4487], ["N", 0.3333, 0.5, 0.4487], ["N", 0.5, 0.8333, 0.4487], ["N", 0.5, 0.3333, 0.4487], ["N", 0.6667, 0.6667, 0.4487], ["N", 0.8333, 1.0, 0.4487], ["N", 0.6667, 0.1667, 0.4487], ["N", 0.8333, 0.5, 0.4487], ["N", 0.0, 0.8333, 0.4487], ["N", 1.0, 0.3333, 0.4487], ["Ga", 0.1667, 0.6667, 0.4092], ["Ga", 0.3333, 1.0, 0.4092], ["Ga", 0.1667, 0.1667, 0.4092], ["Ga", 0.3333, 0.5, 0.4092], ["Ga", 0.5, 0.8333, 0.4092], ["Ga", 0.5, 0.3333, 0.4092], ["Ga", 0.6667, 0.6667, 0.4092], ["Ga", 0.8333, 1.0, 0.4092], ["Ga", 0.6667, 0.1667, 0.4092], ["Ga", 0.8333, 0.5, 0.4092], ["Ga", 0.0, 0.8333, 0.4092], ["Ga", 1.0, 0.3333, 0.4092], ["N", 0.0, 0.5, 0.3963], ["N", 0.1667, 0.8333, 0.3963], ["N", 0.0, 0.0, 0.3963], ["N", 0.1667, 0.3333, 0.3963], ["N", 0.3333, 0.6667, 0.3963], ["N", 0.3333, 0.1667, 0.3963], ["N", 0.5, 0.5, 0.3963], ["N", 0.6667, 0.8333, 0.3963], ["N", 0.5, 0.0, 0.3963], ["N", 0.6667, 0.3333, 0.3963], ["N", 0.8333, 0.6667, 0.3963], ["N", 0.8333, 0.1667, 0.3963], ["Ga", 0.0, 0.5, 0.3568], ["Ga", 0.1667, 0.8333, 0.3568], ["Ga", 0.0, 0.0, 0.3568], ["Ga", 0.1667, 0.3333, 0.3568], ["Ga", 0.3333, 0.6667, 0.3568], ["Ga", 0.3333, 0.1667, 0.3568], ["Ga", 0.5, 0.5, 0.3568], ["Ga", 0.6667, 0.8333, 0.3568], ["Ga", 0.5, 0.0, 0.3568], ["Ga", 0.6667, 0.3333, 0.3568], ["Ga", 0.8333, 0.6667, 0.3568], ["Ga", 0.8333, 0.1667, 0.3568], ["N", 0.1667, 0.6667, 0.3439], ["N", 0.3333, 1.0, 0.3439], ["N", 0.1667, 0.1667, 0.3439], ["N", 0.3333, 0.5, 0.3439], ["N", 0.5, 0.8333, 0.3439], ["N", 0.5, 0.3333, 0.3439], ["N", 0.6667, 0.6667, 0.3439], ["N", 0.8333, 1.0, 0.3439], ["N", 0.6667, 0.1667, 0.3439], ["N", 0.8333, 0.5, 0.3439], ["N", 0.0, 0.8333, 0.3439], ["N", 1.0, 0.3333, 0.3439], ["H", 0.3333, 1.0, 0.3233], ["H", 0.1667, 0.1667, 0.3233], ["H", 0.3333, 0.5, 0.3233], ["H", 0.5, 0.8333, 0.3233], ["H", 0.6667, 0.6667, 0.3233], ["H", 0.6667, 0.1667, 0.3233], ["H", 0.8333, 0.5, 0.3233], ["H", 0.0, 0.8333, 0.3233], ["H", 1.0, 0.3333, 0.3233], ["Ga", 0.998, 0.5048, 0.9987], ["Ga", 0.1708, 0.8366, 0.9981], ["Ga", 0.0021, 0.9992, 0.9986], ["Ga", 0.1686, 0.3345, 0.9988], ["Ga", 0.3391, 0.6712, 0.9998], ["Ga", 0.3365, 0.1683, 0.0001], ["Ga", 0.4997, 0.4982, 0.0018], ["Ga", 0.6666, 0.829, 0.9985], ["Ga", 0.5063, 0.001, 0.0019], ["Ga", 0.6634, 0.3288, 0.0005], ["Ga", 0.828, 0.6609, 0.9985], ["Ga", 0.8366, 0.1693, 0.0005], ["N", 0.1689, 0.6693, 0.0116], ["N", 0.337, 0.0016, 0.0126], ["N", 0.1668, 0.1667, 0.0126], ["N", 0.3326, 0.5011, 0.0128], ["N", 0.5053, 0.8337, 0.0142], ["N", 0.5004, 0.3328, 0.014], ["N", 0.6668, 0.6662, 0.0133], ["N", 0.8343, 0.9987, 0.0113], ["N", 0.6714, 0.1679, 0.0146], ["N", 0.8298, 0.4972, 0.013], ["N", 0.9985, 0.8288, 0.0114], ["N", 0.0045, 0.3396, 0.0118], ["Ga", 0.1671, 0.6674, 0.0515], ["Ga", 0.3336, 0.0001, 0.0521], ["Ga", 0.1665, 0.1667, 0.0519], ["Ga", 0.3328, 0.5002, 0.0522], ["Ga", 0.5012, 0.8331, 0.0527], ["Ga", 0.5002, 0.333, 0.0528], ["Ga", 0.6673, 0.6672, 0.0523], ["Ga", 0.8332, 0.9993, 0.0515], ["Ga", 0.6675, 0.1671, 0.053], ["Ga", 0.8328, 0.4997, 0.0521], ["Ga", 0.9997, 0.8324, 0.0513], ["Ga", 0.0012, 0.3349, 0.0517], ["N", 0.0, 0.5, 0.0654], ["N", 0.1667, 0.8333, 0.0654], ["N", 0.0, 0.0, 0.0654], ["N", 0.1667, 0.3333, 0.0654], ["N", 0.3333, 0.6667, 0.0654], ["N", 0.3333, 0.1667, 0.0654], ["N", 0.5, 0.5, 0.0654], ["N", 0.6667, 0.8333, 0.0654], ["N", 0.5, 0.0, 0.0654], ["N", 0.6667, 0.3333, 0.0654], ["N", 0.8333, 0.6667, 0.0654], ["N", 0.8333, 0.1667, 0.0654], ["Ga", 0.0, 0.5, 0.1049], ["Ga", 0.1667, 0.8333, 0.1049], ["Ga", 0.0, 0.0, 0.1049], ["Ga", 0.1667, 0.3333, 0.1049], ["Ga", 0.3333, 0.6667, 0.1049], ["Ga", 0.3333, 0.1667, 0.1049], ["Ga", 0.5, 0.5, 0.1049], ["Ga", 0.6667, 0.8333, 0.1049], ["Ga", 0.5, 0.0, 0.1049], ["Ga", 0.6667, 0.3333, 0.1049], ["Ga", 0.8333, 0.6667, 0.1049], ["Ga", 0.8333, 0.1667, 0.1049], ["N", 0.1667, 0.6667, 0.1178], ["N", 0.3333, 1.0, 0.1178], ["N", 0.1667, 0.1667, 0.1178], ["N", 0.3333, 0.5, 0.1178], ["N", 0.5, 0.8333, 0.1178], ["N", 0.5, 0.3333, 0.1178], ["N", 0.6667, 0.6667, 0.1178], ["N", 0.8333, 1.0, 0.1178], ["N", 0.6667, 0.1667, 0.1178], ["N", 0.8333, 0.5, 0.1178], ["N", 0.0, 0.8333, 0.1178], ["N", 1.0, 0.3333, 0.1178], ["Ga", 0.1667, 0.6667, 0.1573], ["Ga", 0.3333, 1.0, 0.1573], ["Ga", 0.1667, 0.1667, 0.1573], ["Ga", 0.3333, 0.5, 0.1573], ["Ga", 0.5, 0.8333, 0.1573], ["Ga", 0.5, 0.3333, 0.1573], ["Ga", 0.6667, 0.6667, 0.1573], ["Ga", 0.8333, 1.0, 0.1573], ["Ga", 0.6667, 0.1667, 0.1573], ["Ga", 0.8333, 0.5, 0.1573], ["Ga", 0.0, 0.8333, 0.1573], ["Ga", 1.0, 0.3333, 0.1573], ["N", 0.0, 0.5, 0.1703], ["N", 0.1667, 0.8333, 0.1703], ["N", 0.0, 0.0, 0.1703], ["N", 0.1667, 0.3333, 0.1703], ["N", 0.3333, 0.6667, 0.1703], ["N", 0.3333, 0.1667, 0.1703], ["N", 0.5, 0.5, 0.1703], ["N", 0.6667, 0.8333, 0.1703], ["N", 0.5, 0.0, 0.1703], ["N", 0.6667, 0.3333, 0.1703], ["N", 0.8333, 0.6667, 0.1703], ["N", 0.8333, 0.1667, 0.1703], ["Ga", 0.0, 0.5, 0.2098], ["Ga", 0.1667, 0.8333, 0.2098], ["Ga", 0.0, 0.0, 0.2098], ["Ga", 0.1667, 0.3333, 0.2098], ["Ga", 0.3333, 0.6667, 0.2098], ["Ga", 0.3333, 0.1667, 0.2098], ["Ga", 0.5, 0.5, 0.2098], ["Ga", 0.6667, 0.8333, 0.2098], ["Ga", 0.5, 0.0, 0.2098], ["Ga", 0.6667, 0.3333, 0.2098], ["Ga", 0.8333, 0.6667, 0.2098], ["Ga", 0.8333, 0.1667, 0.2098], ["N", 0.1667, 0.6667, 0.2227], ["N", 0.3333, 1.0, 0.2227], ["N", 0.1667, 0.1667, 0.2227], ["N", 0.3333, 0.5, 0.2227], ["N", 0.5, 0.8333, 0.2227], ["N", 0.5, 0.3333, 0.2227], ["N", 0.6667, 0.6667, 0.2227], ["N", 0.8333, 1.0, 0.2227], ["N", 0.6667, 0.1667, 0.2227], ["N", 0.8333, 0.5, 0.2227], ["N", 0.0, 0.8333, 0.2227], ["N", 1.0, 0.3333, 0.2227], ["H", 0.3333, 1.0, 0.2433], ["H", 0.1667, 0.1667, 0.2433], ["H", 0.3333, 0.5, 0.2433], ["H", 0.5, 0.8333, 0.2433], ["H", 0.6667, 0.6667, 0.2433], ["H", 0.6667, 0.1667, 0.2433], ["H", 0.8333, 0.5, 0.2433], ["H", 0.0, 0.8333, 0.2433], ["H", 1.0, 0.3333, 0.2433], ["O", 0.2403, 0.5378, 0.8944], ["Nb", 0.2068, 0.4931, 0.6857], ["Nb", 0.2203, 0.7447, 0.8938], ["O", 0.3829, 0.718, 0.9643], ["O", 0.2351, 0.005, 0.7686], ["O", 0.8468, 0.0707, 0.644], ["Nb", 0.7149, 0.201, 0.9425], ["O", 0.2309, 0.4499, 0.7661], ["O", 0.7588, 0.1368, 0.6983], ["O", 0.6047, 0.1297, 0.6509], ["O", 0.7141, 0.557, 0.9156], ["O", 0.6658, 0.5394, 0.8098], ["O", 0.8077, 0.372, 0.9221], ["Nb", 0.6343, 0.5774, 0.631], ["O", 0.9546, 0.8256, 0.7533], ["O", 0.1413, 0.1637, 0.767], ["O", 0.4732, 0.5136, 0.6038], ["O", 0.9621, 0.7822, 0.9256], ["Nb", 0.8892, 0.5691, 0.9328], ["O", 0.1696, 0.9657, 0.7105], ["O", 0.1896, 0.339, 0.9613], ["Ta", 0.9585, 0.5013, 0.7375], ["O", 0.1561, 0.7298, 0.8557], ["Nb", 0.1136, 0.9447, 0.9366], ["O", 0.3469, 0.1937, 0.9633], ["O", 0.597, 0.6765, 0.7181], ["O", 0.6702, 0.6198, 0.6749], ["O", 0.3543, 0.5894, 0.8106], ["O", 0.3618, 0.1794, 0.6027], ["Nb", 0.7072, 0.5743, 0.7111], ["O", 0.742, 0.591, 0.6009], ["O", 0.09, 0.5474, 0.8065], ["Nb", 0.1163, 0.7099, 0.8198], ["O", 0.3748, 0.8109, 0.918], ["O", 0.3611, 0.309, 0.8089], ["O", 0.5745, 0.886, 0.7054], ["O", 0.653, 0.8778, 0.602], ["O", 0.4722, 0.5387, 0.8528], ["O", 0.3794, 0.642, 0.6918], ["Nb", 0.605, 0.723, 0.7574], ["O", 0.2359, 0.384, 0.657], ["O", 0.9957, 0.9977, 0.6041], ["Nb", 0.303, 0.4969, 0.626], ["O", 0.7883, 0.8855, 0.6872], ["O", 0.8861, 0.5934, 0.7125], ["O", 0.8005, 0.1657, 0.6008], ["O", 0.6339, 0.2798, 0.9647], ["O", 0.7433, 0.7832, 0.7853], ["O", 0.3578, 0.904, 0.6803], ["Nb", 0.4181, 0.6176, 0.8848], ["O", 0.9709, 0.7486, 0.8103], ["O", 0.2021, 0.5802, 0.6482], ["Ta", 0.3443, 0.1969, 0.7776], ["Nb", 0.5522, 0.0183, 0.6849], ["O", 0.7544, 0.341, 0.7377], ["O", 0.5809, 0.8899, 0.6565], ["O", 0.5694, 0.3929, 0.6423], ["O", 0.0216, 0.9962, 0.962], ["O", 0.9698, 0.3272, 0.7447], ["O", 0.4421, 0.7463, 0.7613], ["O", 0.9957, 0.0864, 0.7248], ["O", 0.51, 0.0285, 0.6047], ["O", 0.3931, 0.2834, 0.7445], ["Nb", 0.9236, 0.9594, 0.639], ["O", 0.2106, 0.84, 0.6003], ["O", 0.1412, 0.6169, 0.7516], ["O", 0.5621, 0.7229, 0.9142], ["Nb", 0.0923, 0.9868, 0.7432], ["Nb", 0.5788, 0.7432, 0.6797], ["O", 0.786, 0.7743, 0.6362], ["O", 0.1133, 0.78, 0.6518], ["Nb", 0.5052, 0.2083, 0.6257], ["Nb", 0.1506, 0.6887, 0.6229], ["O", 0.195, 0.1414, 0.9194], ["O", 0.6455, 0.3044, 0.6011], ["Nb", 0.4681, 0.5048, 0.8156], ["O", 0.0457, 0.617, 0.9086], ["O", 0.3441, 0.1043, 0.6549], ["Nb", 0.2127, 0.9523, 0.6729], ["O", 0.6446, 0.0382, 0.9209], ["O", 0.1867, 0.3617, 0.6022], ["O", 0.5845, 0.3892, 0.7076], ["O", 0.2036, 0.3589, 0.7111], ["O", 0.4335, 0.4552, 0.9167], ["O", 0.9753, 0.5487, 0.9633], ["O", 0.5166, 0.2, 0.7748], ["Nb", 0.3051, 0.3013, 0.9404], ["O", 0.7236, 0.9282, 0.7471], ["O", 0.4081, 0.7587, 0.8693], ["Ta", 0.8007, 0.0102, 0.7143], ["Nb", 0.1222, 0.3018, 0.7453], ["O", 0.1936, 0.8794, 0.9615], ["Nb", 0.6718, 0.0264, 0.6229], ["Nb", 0.5213, 0.8528, 0.9416], ["O", 0.7785, 0.6235, 0.9622], ["Nb", 0.2752, 0.6414, 0.7809], ["O", 0.5045, 0.1058, 0.7151], ["O", 0.7053, 0.5992, 0.7499], ["O", 0.2087, 0.8979, 0.9018], ["O", 0.8936, 0.5557, 0.7686], ["O", 0.2992, 0.6506, 0.6032], ["O", 0.6538, 0.7939, 0.9604], ["Nb", 0.8138, 0.6559, 0.7867], ["O", 0.2747, 0.8025, 0.7978], ["O", 0.0673, 0.9964, 0.6626], ["O", 0.4983, 0.5566, 0.7771], ["O", 0.4939, 0.6296, 0.6457], ["Nb", 0.5662, 0.2575, 0.737], ["O", 0.0039, 0.5559, 0.6031], ["O", 0.8496, 0.1979, 0.9635], ["Nb", 0.6142, 0.6074, 0.9382], ["O", 0.5539, 0.004, 0.9662], ["O", 0.059, 0.5014, 0.701], ["O", 0.4895, 0.481, 0.9646]]}, "structure_after_r2scan": {"lattice_angstrom": [[9.567, 5.524, 0.0], [-9.567, 5.524, 0.0], [0.0, 0.0, 49.524]], "sites_fractional": [["Ga", 0.9975, 0.5031, 0.5665], ["Ga", 0.168, 0.8349, 0.5649], ["Ga", 0.9976, 0.9983, 0.5671], ["Ga", 0.1656, 0.3338, 0.5656], ["Ga", 0.3297, 0.6665, 0.566], ["Ga", 0.3343, 0.1686, 0.5665], ["Ga", 0.4972, 0.5013, 0.5663], ["Ga", 0.6641, 0.8378, 0.5662], ["Ga", 0.4977, 0.0028, 0.5675], ["Ga", 0.6655, 0.3318, 0.5656], ["Ga", 0.8228, 0.6585, 0.5673], ["Ga", 0.8301, 0.1675, 0.5652], ["N", 0.1644, 0.6658, 0.5527], ["N", 0.3333, 0.0028, 0.5532], ["N", 0.1654, 0.1656, 0.5543], ["N", 0.3319, 0.5014, 0.5531], ["N", 0.4952, 0.8347, 0.554], ["N", 0.4998, 0.3369, 0.5536], ["N", 0.6629, 0.6701, 0.5539], ["N", 0.8339, 0.0013, 0.5534], ["N", 0.6631, 0.1649, 0.5524], ["N", 0.8311, 0.4986, 0.5533], ["N", 0.9943, 0.8278, 0.555], ["N", 0.9987, 0.336, 0.5543], ["Ga", 0.1665, 0.6662, 0.5137], ["Ga", 0.3343, 0.0008, 0.514], ["Ga", 0.1667, 0.1663, 0.5144], ["Ga", 0.3336, 0.5006, 0.5139], ["Ga", 0.4992, 0.8339, 0.5144], ["Ga", 0.5001, 0.3339, 0.5142], ["Ga", 0.6662, 0.6673, 0.5143], ["Ga", 0.8335, 0.0001, 0.5141], ["Ga", 0.6657, 0.166, 0.5137], ["Ga", 0.8332, 0.4998, 0.514], ["Ga", 0.9987, 0.8321, 0.5147], ["Ga", 0.9998, 0.3341, 0.5143], ["N", 0.0, 0.5, 0.5012], ["N", 0.1667, 0.8333, 0.5012], ["N", 0.0, 0.0, 0.5012], ["N", 0.1667, 0.3333, 0.5012], ["N", 0.3333, 0.6667, 0.5012], ["N", 0.3333, 0.1667, 0.5012], ["N", 0.5, 0.5, 0.5012], ["N", 0.6667, 0.8333, 0.5012], ["N", 0.5, 0.0, 0.5012], ["N", 0.6667, 0.3333, 0.5012], ["N", 0.8333, 0.6667, 0.5012], ["N", 0.8333, 0.1667, 0.5012], ["Ga", 0.0, 0.5, 0.4617], ["Ga", 0.1667, 0.8333, 0.4617], ["Ga", 0.0, 0.0, 0.4617], ["Ga", 0.1667, 0.3333, 0.4617], ["Ga", 0.3333, 0.6667, 0.4617], ["Ga", 0.3333, 0.1667, 0.4617], ["Ga", 0.5, 0.5, 0.4617], ["Ga", 0.6667, 0.8333, 0.4617], ["Ga", 0.5, 0.0, 0.4617], ["Ga", 0.6667, 0.3333, 0.4617], ["Ga", 0.8333, 0.6667, 0.4617], ["Ga", 0.8333, 0.1667, 0.4617], ["N", 0.1667, 0.6667, 0.4487], ["N", 0.3333, 1.0, 0.4487], ["N", 0.1667, 0.1667, 0.4487], ["N", 0.3333, 0.5, 0.4487], ["N", 0.5, 0.8333, 0.4487], ["N", 0.5, 0.3333, 0.4487], ["N", 0.6667, 0.6667, 0.4487], ["N", 0.8333, 1.0, 0.4487], ["N", 0.6667, 0.1667, 0.4487], ["N", 0.8333, 0.5, 0.4487], ["N", 0.0, 0.8333, 0.4487], ["N", 1.0, 0.3333, 0.4487], ["Ga", 0.1667, 0.6667, 0.4092], ["Ga", 0.3333, 1.0, 0.4092], ["Ga", 0.1667, 0.1667, 0.4092], ["Ga", 0.3333, 0.5, 0.4092], ["Ga", 0.5, 0.8333, 0.4092], ["Ga", 0.5, 0.3333, 0.4092], ["Ga", 0.6667, 0.6667, 0.4092], ["Ga", 0.8333, 1.0, 0.4092], ["Ga", 0.6667, 0.1667, 0.4092], ["Ga", 0.8333, 0.5, 0.4092], ["Ga", 0.0, 0.8333, 0.4092], ["Ga", 1.0, 0.3333, 0.4092], ["N", 0.0, 0.5, 0.3963], ["N", 0.1667, 0.8333, 0.3963], ["N", 0.0, 0.0, 0.3963], ["N", 0.1667, 0.3333, 0.3963], ["N", 0.3333, 0.6667, 0.3963], ["N", 0.3333, 0.1667, 0.3963], ["N", 0.5, 0.5, 0.3963], ["N", 0.6667, 0.8333, 0.3963], ["N", 0.5, 0.0, 0.3963], ["N", 0.6667, 0.3333, 0.3963], ["N", 0.8333, 0.6667, 0.3963], ["N", 0.8333, 0.1667, 0.3963], ["Ga", 0.0, 0.5, 0.3568], ["Ga", 0.1667, 0.8333, 0.3568], ["Ga", 0.0, 0.0, 0.3568], ["Ga", 0.1667, 0.3333, 0.3568], ["Ga", 0.3333, 0.6667, 0.3568], ["Ga", 0.3333, 0.1667, 0.3568], ["Ga", 0.5, 0.5, 0.3568], ["Ga", 0.6667, 0.8333, 0.3568], ["Ga", 0.5, 0.0, 0.3568], ["Ga", 0.6667, 0.3333, 0.3568], ["Ga", 0.8333, 0.6667, 0.3568], ["Ga", 0.8333, 0.1667, 0.3568], ["N", 0.1667, 0.6667, 0.3439], ["N", 0.3333, 1.0, 0.3439], ["N", 0.1667, 0.1667, 0.3439], ["N", 0.3333, 0.5, 0.3439], ["N", 0.5, 0.8333, 0.3439], ["N", 0.5, 0.3333, 0.3439], ["N", 0.6667, 0.6667, 0.3439], ["N", 0.8333, 1.0, 0.3439], ["N", 0.6667, 0.1667, 0.3439], ["N", 0.8333, 0.5, 0.3439], ["N", 0.0, 0.8333, 0.3439], ["N", 1.0, 0.3333, 0.3439], ["H", 0.3333, 1.0, 0.3233], ["H", 0.1667, 0.1667, 0.3233], ["H", 0.3333, 0.5, 0.3233], ["H", 0.5, 0.8333, 0.3233], ["H", 0.6667, 0.6667, 0.3233], ["H", 0.6667, 0.1667, 0.3233], ["H", 0.8333, 0.5, 0.3233], ["H", 0.0, 0.8333, 0.3233], ["H", 1.0, 0.3333, 0.3233], ["Ga", 0.9991, 0.5055, 0.9991], ["Ga", 0.1714, 0.8375, 0.9985], ["Ga", 0.0022, 0.999, 0.9992], ["Ga", 0.1695, 0.3349, 0.9992], ["Ga", 0.34, 0.6714, 0.0005], ["Ga", 0.3368, 0.1687, 0.0002], ["Ga", 0.5006, 0.4987, 0.0021], ["Ga", 0.6674, 0.8292, 0.9988], ["Ga", 0.5074, 0.001, 0.002], ["Ga", 0.6636, 0.3279, 0.0008], ["Ga", 0.8291, 0.6607, 0.9991], ["Ga", 0.8368, 0.1695, 0.0009], ["N", 0.17, 0.6701, 0.0118], ["N", 0.3383, 0.0024, 0.0126], ["N", 0.1675, 0.167, 0.0127], ["N", 0.3338, 0.5012, 0.013], ["N", 0.5067, 0.8341, 0.0144], ["N", 0.501, 0.3329, 0.014], ["N", 0.6677, 0.6663, 0.0134], ["N", 0.8347, 0.9991, 0.0116], ["N", 0.672, 0.1678, 0.0147], ["N", 0.8303, 0.4967, 0.0131], ["N", 0.9993, 0.8291, 0.0117], ["N", 0.0052, 0.3398, 0.0119], ["Ga", 0.1671, 0.6674, 0.0517], ["Ga", 0.3338, 0.0003, 0.0521], ["Ga", 0.1667, 0.1669, 0.052], ["Ga", 0.333, 0.5002, 0.0523], ["Ga", 0.5014, 0.8334, 0.0528], ["Ga", 0.5003, 0.333, 0.0528], ["Ga", 0.6673, 0.6673, 0.0524], ["Ga", 0.833, 0.9993, 0.0517], ["Ga", 0.6675, 0.1671, 0.0531], ["Ga", 0.8327, 0.4996, 0.0522], ["Ga", 0.9998, 0.8324, 0.0515], ["Ga", 0.0012, 0.3349, 0.0518], ["N", 0.0, 0.5, 0.0654], ["N", 0.1667, 0.8333, 0.0654], ["N", 0.0, 0.0, 0.0654], ["N", 0.1667, 0.3333, 0.0654], ["N", 0.3333, 0.6667, 0.0654], ["N", 0.3333, 0.1667, 0.0654], ["N", 0.5, 0.5, 0.0654], ["N", 0.6667, 0.8333, 0.0654], ["N", 0.5, 0.0, 0.0654], ["N", 0.6667, 0.3333, 0.0654], ["N", 0.8333, 0.6667, 0.0654], ["N", 0.8333, 0.1667, 0.0654], ["Ga", 0.0, 0.5, 0.1049], ["Ga", 0.1667, 0.8333, 0.1049], ["Ga", 0.0, 0.0, 0.1049], ["Ga", 0.1667, 0.3333, 0.1049], ["Ga", 0.3333, 0.6667, 0.1049], ["Ga", 0.3333, 0.1667, 0.1049], ["Ga", 0.5, 0.5, 0.1049], ["Ga", 0.6667, 0.8333, 0.1049], ["Ga", 0.5, 0.0, 0.1049], ["Ga", 0.6667, 0.3333, 0.1049], ["Ga", 0.8333, 0.6667, 0.1049], ["Ga", 0.8333, 0.1667, 0.1049], ["N", 0.1667, 0.6667, 0.1178], ["N", 0.3333, 1.0, 0.1178], ["N", 0.1667, 0.1667, 0.1178], ["N", 0.3333, 0.5, 0.1178], ["N", 0.5, 0.8333, 0.1178], ["N", 0.5, 0.3333, 0.1178], ["N", 0.6667, 0.6667, 0.1178], ["N", 0.8333, 1.0, 0.1178], ["N", 0.6667, 0.1667, 0.1178], ["N", 0.8333, 0.5, 0.1178], ["N", 0.0, 0.8333, 0.1178], ["N", 1.0, 0.3333, 0.1178], ["Ga", 0.1667, 0.6667, 0.1573], ["Ga", 0.3333, 1.0, 0.1573], ["Ga", 0.1667, 0.1667, 0.1573], ["Ga", 0.3333, 0.5, 0.1573], ["Ga", 0.5, 0.8333, 0.1573], ["Ga", 0.5, 0.3333, 0.1573], ["Ga", 0.6667, 0.6667, 0.1573], ["Ga", 0.8333, 1.0, 0.1573], ["Ga", 0.6667, 0.1667, 0.1573], ["Ga", 0.8333, 0.5, 0.1573], ["Ga", 0.0, 0.8333, 0.1573], ["Ga", 1.0, 0.3333, 0.1573], ["N", 0.0, 0.5, 0.1703], ["N", 0.1667, 0.8333, 0.1703], ["N", 0.0, 0.0, 0.1703], ["N", 0.1667, 0.3333, 0.1703], ["N", 0.3333, 0.6667, 0.1703], ["N", 0.3333, 0.1667, 0.1703], ["N", 0.5, 0.5, 0.1703], ["N", 0.6667, 0.8333, 0.1703], ["N", 0.5, 0.0, 0.1703], ["N", 0.6667, 0.3333, 0.1703], ["N", 0.8333, 0.6667, 0.1703], ["N", 0.8333, 0.1667, 0.1703], ["Ga", 0.0, 0.5, 0.2098], ["Ga", 0.1667, 0.8333, 0.2098], ["Ga", 0.0, 0.0, 0.2098], ["Ga", 0.1667, 0.3333, 0.2098], ["Ga", 0.3333, 0.6667, 0.2098], ["Ga", 0.3333, 0.1667, 0.2098], ["Ga", 0.5, 0.5, 0.2098], ["Ga", 0.6667, 0.8333, 0.2098], ["Ga", 0.5, 0.0, 0.2098], ["Ga", 0.6667, 0.3333, 0.2098], ["Ga", 0.8333, 0.6667, 0.2098], ["Ga", 0.8333, 0.1667, 0.2098], ["N", 0.1667, 0.6667, 0.2227], ["N", 0.3333, 1.0, 0.2227], ["N", 0.1667, 0.1667, 0.2227], ["N", 0.3333, 0.5, 0.2227], ["N", 0.5, 0.8333, 0.2227], ["N", 0.5, 0.3333, 0.2227], ["N", 0.6667, 0.6667, 0.2227], ["N", 0.8333, 1.0, 0.2227], ["N", 0.6667, 0.1667, 0.2227], ["N", 0.8333, 0.5, 0.2227], ["N", 0.0, 0.8333, 0.2227], ["N", 1.0, 0.3333, 0.2227], ["H", 0.3333, 1.0, 0.2433], ["H", 0.1667, 0.1667, 0.2433], ["H", 0.3333, 0.5, 0.2433], ["H", 0.5, 0.8333, 0.2433], ["H", 0.6667, 0.6667, 0.2433], ["H", 0.6667, 0.1667, 0.2433], ["H", 0.8333, 0.5, 0.2433], ["H", 0.0, 0.8333, 0.2433], ["H", 1.0, 0.3333, 0.2433], ["O", 0.2362, 0.492, 0.8981], ["Nb", 0.2095, 0.4848, 0.6858], ["Nb", 0.225, 0.7558, 0.8945], ["O", 0.3885, 0.7159, 0.9652], ["O", 0.2333, 0.9887, 0.7696], ["O", 0.8481, 0.0576, 0.6453], ["Nb", 0.714, 0.1982, 0.9426], ["O", 0.2313, 0.4326, 0.7673], ["O", 0.7584, 0.1227, 0.6994], ["O", 0.6085, 0.1192, 0.6514], ["O", 0.7205, 0.5577, 0.9158], ["O", 0.6692, 0.5244, 0.8118], ["O", 0.8113, 0.3722, 0.9233], ["Nb", 0.636, 0.5664, 0.6313], ["O", 0.9561, 0.8123, 0.7544], ["O", 0.1473, 0.1511, 0.767], ["O", 0.4754, 0.5058, 0.6041], ["O", 0.9668, 0.7838, 0.9263], ["Nb", 0.8947, 0.5706, 0.933], ["O", 0.1724, 0.9523, 0.7105], ["O", 0.1932, 0.3415, 0.9618], ["Ta", 0.9598, 0.4852, 0.739], ["O", 0.1562, 0.7379, 0.8557], ["Nb", 0.1148, 0.9496, 0.9374], ["O", 0.3429, 0.1931, 0.9632], ["O", 0.5948, 0.6584, 0.7186], ["O", 0.6685, 0.6043, 0.6755], ["O", 0.3554, 0.5698, 0.8118], ["O", 0.3651, 0.1724, 0.6032], ["Nb", 0.7099, 0.5609, 0.7117], ["O", 0.747, 0.5873, 0.6015], ["O", 0.096, 0.5394, 0.8095], ["Nb", 0.1202, 0.7065, 0.8202], ["O", 0.3663, 0.8036, 0.9202], ["O", 0.3651, 0.2907, 0.8103], ["O", 0.5767, 0.8729, 0.7063], ["O", 0.6556, 0.8676, 0.6029], ["O", 0.4669, 0.5177, 0.8539], ["O", 0.383, 0.6314, 0.6925], ["Nb", 0.602, 0.7043, 0.7583], ["O", 0.243, 0.3766, 0.6569], ["O", 0.9959, 0.9874, 0.604], ["Nb", 0.3054, 0.4893, 0.6262], ["O", 0.7905, 0.8685, 0.6893], ["O", 0.8876, 0.5781, 0.7144], ["O", 0.8054, 0.1573, 0.6018], ["O", 0.6328, 0.2748, 0.9651], ["O", 0.7397, 0.7651, 0.7864], ["O", 0.3607, 0.8914, 0.6812], ["Nb", 0.4069, 0.5886, 0.8871], ["O", 0.9703, 0.7382, 0.8103], ["O", 0.2039, 0.5701, 0.6487], ["Ta", 0.3449, 0.1818, 0.7784], ["Nb", 0.5558, 0.0064, 0.6855], ["O", 0.7557, 0.3231, 0.7395], ["O", 0.587, 0.88, 0.6575], ["O", 0.5708, 0.3823, 0.6428], ["O", 0.019, 0.9957, 0.9625], ["O", 0.9723, 0.3118, 0.7458], ["O", 0.4438, 0.7297, 0.7638], ["O", 0.996, 0.0717, 0.7262], ["O", 0.5128, 0.0206, 0.6053], ["O", 0.3989, 0.2723, 0.7455], ["Nb", 0.9266, 0.9483, 0.6388], ["O", 0.2035, 0.8317, 0.6012], ["O", 0.1389, 0.5974, 0.7541], ["O", 0.5548, 0.7136, 0.9151], ["Nb", 0.0941, 0.9719, 0.7435], ["Nb", 0.5825, 0.7305, 0.6804], ["O", 0.7877, 0.7634, 0.6382], ["O", 0.1169, 0.7664, 0.653], ["Nb", 0.5084, 0.1982, 0.6258], ["Nb", 0.1518, 0.6786, 0.6229], ["O", 0.1917, 0.1438, 0.9197], ["O", 0.6514, 0.2987, 0.6019], ["Nb", 0.472, 0.4858, 0.8173], ["O", 0.0539, 0.6203, 0.9091], ["O", 0.3509, 0.0936, 0.6555], ["Nb", 0.2167, 0.9406, 0.6731], ["O", 0.641, 0.0331, 0.9211], ["O", 0.1854, 0.3559, 0.6025], ["O", 0.5896, 0.3758, 0.7088], ["O", 0.2084, 0.3502, 0.711], ["O", 0.4444, 0.4508, 0.9164], ["O", 0.9798, 0.5508, 0.9637], ["O", 0.5153, 0.1801, 0.7754], ["Nb", 0.3049, 0.3025, 0.9401], ["O", 0.7245, 0.9106, 0.7481], ["O", 0.3828, 0.7286, 0.873], ["Ta", 0.8003, 0.9953, 0.7157], ["Nb", 0.127, 0.2895, 0.7451], ["O", 0.1937, 0.8826, 0.962], ["Nb", 0.6765, 0.0176, 0.6236], ["Nb", 0.5233, 0.8496, 0.9419], ["O", 0.7806, 0.6213, 0.9628], ["Nb", 0.2746, 0.6234, 0.7835], ["O", 0.5068, 0.0904, 0.7161], ["O", 0.707, 0.5857, 0.7504], ["O", 0.2159, 0.9091, 0.902], ["O", 0.8916, 0.5372, 0.7702], ["O", 0.3036, 0.6482, 0.6039], ["O", 0.6586, 0.7939, 0.9607], ["Nb", 0.813, 0.64, 0.7875], ["O", 0.2819, 0.7913, 0.799], ["O", 0.0701, 0.9835, 0.6623], ["O", 0.501, 0.5394, 0.7785], ["O", 0.4966, 0.6192, 0.6462], ["Nb", 0.5681, 0.2419, 0.7381], ["O", 0.0042, 0.5428, 0.604], ["O", 0.8479, 0.1965, 0.9638], ["Nb", 0.6199, 0.6072, 0.9387], ["O", 0.5569, 0.0009, 0.9667], ["O", 0.0647, 0.4913, 0.7026], ["O", 0.4921, 0.4833, 0.9648]]}, "definitions": "The barrier for holes is the channel's valence edge less the insulator's, and that for electrons is the insulator's conduction edge less the channel's. By our own rule, the glass's valence edge passes over one filled level for every 20 anions, which in oxides usually puts it 0.2 to 0.7 eV under the highest, and with nitrogen can put it further. Its conduction edge passes over up to as many empty levels that are spread over fewer than ten atoms.", "run_times": ["r²SCAN and HSE06 on the channel's crystal (4 atoms): 11 s on 16 vCPUs (Intel Xeon).", "melt, quench and vibrations of the glass with PET-MAD, 6 runs (98 atoms): 1,240 to 1,916 s each on 4 vCPUs (AMD EPYC, Intel Xeon).", "r²SCAN relaxation of the glass in the DFT code, 6 runs (98 atoms): 309 to 720 s each on 16 vCPUs (AMD EPYC, Intel Xeon).", "levels of the glass in the DFT code, once with HSE06 and twice with dielectric-dependent PBE0, 6 runs (98 atoms): 319 to 548 s each on 16 vCPUs (AMD EPYC, Intel Xeon).", "melt and quench of the insulator on the channel with PET-MAD, 10 runs (282 atoms): 625 to 2,022 s each on 16 vCPUs (AMD EPYC, Intel Xeon).", "r²SCAN relaxation of the stack in the DFT code, 10 runs (372 atoms): 559 to 1,070 s each on 16 vCPUs (AMD EPYC, Intel Xeon)."]}